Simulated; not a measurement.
{"formula": "Cs2LiScCl6", "space_group": "R-3m", "property": "refractive index and optical absorption", "method": {"name": "r²SCAN+rVV10 by independent particles, moved to HSE06's gap, without excitons, local fields, phonons or spin–orbit coupling", "program": "dft", "known_error": "In our tests on 54 crystals with direct gaps over 1.2 eV, it missed the refractive index measured below the gap by 3% on average, while Abbe numbers were about a quarter too high, and absorption near the edge was often only half the measured."}, "notes": ["The onsets rest on HSE06's gap, which is too narrow in such halides, and leave out excitons, which lower a real edge and so take back part of that error. In our tests on five, that gap lay from 1.5 eV under the measured edge of absorption to 0.3 above it.", "The remaining notes are on the crystal's structure and ground state.", "The gap of a halide in r²SCAN+rVV10 is typically 25 to 35% too narrow, by our tests."], "structure": {"cell": {"a": 7.224, "c": 35.647}, "sites": [["Cs", "6c", 0, 0, 0.1261], ["Cs", "6c", 0, 0, 0.2893], ["Li", "6c", 0, 0, 0.4109], ["Sc", "3a", 0, 0, 0], ["Sc", "3b", 0, 0, 0.5], ["Cl", "18h", 0.1588, 0.8412, 0.4583], ["Cl", "18h", 0.1627, 0.8373, 0.0401]], "relaxed_in": "r²SCAN+rVV10", "starting_structure": "a measured one from the Crystallography Open Database"}, "values": {"refractive_index_at_long_wavelengths": 1.74, "electronic_permittivity": 3.03, "refractive_index_at_589_nm": 1.77, "birefringence_at_long_wavelengths": 0.005, "birefringence_at_589_nm": 0.006, "abbe_number": 39, "onset_of_direct_absorption_at_1_per_μm_eV": 5.59, "onset_above_band_gap_eV": 0.18, "onset_of_direct_absorption_at_10_per_μm_eV": 5.75, "direct_absorption_at_589_nm_per_μm": 0, "efficiency_of_an_ideal_solar_cell_0.5_μm_thick_by_direct_absorption_percent": 0.0}, "ground_state": {"method": "r²SCAN+rVV10", "program": "dft", "energy_above_hull_meV_per_atom": 0, "magnetic_order": "none"}, "notes_on_the_results": {"notes": ["Every transition is moved up by 1.14 eV, which makes the least direct gap 5.41 eV, as in HSE06. That is also its band gap.", "The transition across r²SCAN+rVV10's least direct gap, at Γ, is forbidden or nearly so: its Kane energy 2|p|²/m is under 0.01 eV. The first transition at that point whose mean Kane energy is 1 eV or more lies 0.41 eV higher.", "The polarisations' onsets lie close together: their spread, from where one reaches 1 per μm to where all do, is 0.02 eV.", "Up to 12 eV, the mean ε₂, smoothed, has peaks of 3.1 at 6.0 eV, 2.2 at 7.5 eV, 3.1 at 8.9 eV and 3.4 at 9.8 eV."]}, "run_times": {"this_property": ["HSE06 single point with band energies (20 atoms, 16 k-points, bands at 2 k-points): 25 s on 16 vCPUs (AMD EPYC).", "r²SCAN+rVV10 single point with independent-particle optics, 2 runs (20 atoms, 32 k-points): 34 s (1 k-point for the optics, 58 empty bands) and 12 min (106 empty bands) on 4 vCPUs (AMD EPYC).", "Together these used 58 vCPU-minutes."]}}